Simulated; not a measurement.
{"formula": "SbAsTe3", "space_group": "C2/m", "property": "Seebeck coefficient against doping and temperature", "of": {"carriers": "holes"}, "method": {"name": "Boltzmann equation at a constant relaxation time, on HSE06's bands with spin–orbit coupling, as our own script fitted them to its levels and r²SCAN's", "program": "The DFT code and BoltzTraP2 26.3.1", "known_error": "In our tests on 16 doped crystals with gaps under 1 eV in r²SCAN, it missed 66 measured coefficients by 20 μV/K in the median, and nine in ten by under 70. Our checks add no k-points between the lines that a note describes, so a value can occasionally be off by several times what they show, above all where many bands cross near an edge, as in a supercell."}, "notes": ["The undoped values hang on the gap, and the coefficient above all on the assumption that electrons and holes have the same relaxation time. At 300 K they hold only for a perfect crystal, since a real one's defects can outnumber so few carriers.", "Each mass is that of one parabolic band with as many holes and the same conductivity or Seebeck coefficient. Those are of the holes alone, and count the undoped crystal's own among them.", "The values without an axis are for grains of all orientations side by side. In so low a symmetry the axes are the conductivity's principal ones, which are found anew at each doping and temperature.", "While one sign of carrier conducts, the coefficient depends on how the relaxation time changes with energy, and not on its length. The second set of values has scattering in proportion to the density of states, which in doped crystals missed measurements by more, nearly always falling short, and sometimes had the wrong sign.", "Doping only moves the Fermi level in the static crystal's bands, which is crude at 10²¹ per cm³. Phonon drag and polarons are left out, and whether the crystal can be so doped or so heated isn't calculated.", "The remaining notes are on the crystal's structure and ground state.", "The ground state's two gaps alone don't show whether spin–orbit coupling has inverted the bands.", "Without spin–orbit coupling, a narrow gap in r²SCAN+rVV10 of a compound of Sb, Te, Hg or Tl can be too wide as well as too narrow.", "With spin–orbit coupling a gap in r²SCAN+rVV10 is usually too narrow, unless the bands are inverted, so it needn't be nearer the real one than the gap without."], "caution": "Some of these results are doubtful; see the notes after them.", "structure": {"cell": {"a": 14.746, "b": 4.151, "c": 10.344, "beta": 96.66}, "sites": [["Sb", "4i", 0.1984, 0, 0.1413], ["As", "4i", 0.3795, 0, 0.5556], ["Te", "4i", 0.0323, 0, 0.3021], ["Te", "4i", 0.2201, 0, 0.6518], ["Te", "4i", 0.381, 0, 0.0456]], "relaxed_in": "r²SCAN+rVV10", "starting_structure": "a calculated one, made by putting other elements into a structure from the Materials Project or the Crystallography Open Database and relaxing it with the learned potential PET-OMat"}, "values": {"net_doping_per_cm3": [1e+18, 1e+19, 1e+20, 1e+21], "seebeck_coefficient_microvolt_per_K": {"300 K": [361, 190, 79, 59], "600 K": [115, 306, 172, 96], "900 K": [-66, 78, 237, 126]}, "seebeck_coefficient_with_scattering_by_density_of_states_microvolt_per_K": {"300 K": [261, null, -7, 13], "600 K": [189, 191, 41, 7], "900 K": [-4, 78, 95, 18]}, "seebeck_coefficient_by_axis_microvolt_per_K": {"best conducting": {"300 K": [364, 190, 66, 56], "600 K": [49, 300, 151, 91], "900 K": [-182, 7, 229, 121]}, "second": {"300 K": [357, 187, 81, 50], "600 K": [239, 308, 162, 80], "900 K": [-27, 119, 216, 110]}, "third": {"300 K": [369, 213, 131, 73], "600 K": [43, 324, 263, 119], "900 K": [112, 129, 297, 149]}}, "conductivity_over_relaxation_time_1e18_per_ohm_m_s": {"300 K": [0.18, 1.6, 9.3, 42], "600 K": [0.28, 0.99, 7.2, 40], "900 K": [1.6, 1.6, 5.7, 37]}, "conductivity_over_relaxation_time_by_axis_1e18_per_ohm_m_s": {"best conducting": {"300 K": [0.26, 2.4, 13, 45], "600 K": [0.36, 1.3, 9.4, 44], "900 K": [2.1, 1.9, 7.0, 42]}, "second": {"300 K": [0.25, 2.1, 12, 45], "600 K": [0.3, 1.3, 9.2, 41], "900 K": [1.6, 1.8, 6.8, 37]}, "third": {"300 K": [0.039, 0.34, 2.8, 37], "600 K": [0.19, 0.35, 3.1, 35], "900 K": [1.0, 1.2, 3.4, 33]}}, "undoped_seebeck_coefficient_microvolt_per_K": {"300 K": null, "600 K": -40, "900 K": -82}, "undoped_seebeck_coefficient_with_scattering_by_density_of_states_microvolt_per_K": {"300 K": 442, "600 K": null, "900 K": -15}, "undoped_seebeck_coefficient_by_axis_microvolt_per_K": {"best conducting": {"300 K": null, "600 K": -232, "900 K": -196}, "second": {"300 K": 558, "600 K": 109, "900 K": -45}, "third": {"300 K": null, "600 K": 162, "900 K": 102}}, "undoped_conductivity_over_relaxation_time_1e18_per_ohm_m_s": {"300 K": 0.0033, "600 K": 0.27, "900 K": 1.6}, "undoped_conductivity_over_relaxation_time_by_axis_1e18_per_ohm_m_s": {"best conducting": {"300 K": 0.0048, "600 K": 0.38, "900 K": 2.1}, "second": {"300 K": 0.003, "600 K": 0.25, "900 K": 1.6}, "third": {"300 K": 0.0021, "600 K": 0.17, "900 K": 0.98}}, "undoped_carriers_of_each_sign_per_cm3": {"300 K": 1.1e+16, "600 K": 1.3e+18, "900 K": 9.8e+18}, "fermi_level_below_the_valence_band_top_eV": {"300 K": [-0.04, 0.03, 0.14, 0.31], "600 K": [-0.13, -0.04, 0.09, 0.3], "900 K": [-0.16, -0.12, 0.03, 0.27]}, "conductivity_mass_in_electron_masses": {"300 K": [0.16, 0.17, 0.3, 0.66], "600 K": [0.28, 0.29, 0.39, 0.7], "900 K": [0.44, 0.45, 0.5, 0.75]}, "seebeck_mass_in_electron_masses": {"300 K": [0.36, 0.41, 0.59, 2.0], "600 K": [0.6, 0.62, 0.81, 1.7], "900 K": [0.93, 0.94, 1.1, 1.6]}, "highest_power_factor_over_relaxation_time_1e10_W_per_m_K2_s": {"300 K": 15, "600 K": 37, "900 K": 59}, "doping_at_that_power_factor_per_cm3": {"300 K": 9e+20, "600 K": 1e+21, "900 K": 1e+21}, "seebeck_coefficient_at_that_power_factor_microvolt_per_K": {"300 K": 63, "600 K": 97, "900 K": 126}, "with_a_coefficient_of_at_least_100_microvolt_per_K": {"highest_power_factor_over_relaxation_time_1e10_W_per_m_K2_s": {"300 K": 6.7, "600 K": 37}, "doping_at_that_power_factor_per_cm3": {"300 K": 3e+19, "600 K": 9e+20}, "seebeck_coefficient_at_that_power_factor_microvolt_per_K": {"300 K": 124, "600 K": 101}}, "gap_of_these_bands_eV": 0.35}, "ground_state": {"method": "r²SCAN+rVV10", "program": "dft", "energy_above_hull_meV_per_atom": 16, "magnetic_order": "none"}, "notes_on_the_results": {"notes": ["The bands are r²SCAN's, corrected by a fit to HSE06's own levels at 36 k-points. Near the edges the fit misses a point that is left out of it by about 8 meV, on average.", "The bands have a gap of 0.35 eV, against a gap of 0.17 eV in r²SCAN with spin–orbit coupling. HSE06 was made self-consistent on a thin k-mesh, which can widen a narrow gap by about 0.05 eV.", "Within 0.3 eV of their top, the valence bands have maxima at a point near k = (0.42, 0, −0.44) (2 valleys), at a point near k = (0.99, 0.18, 0) (2 valleys, 0.21 eV lower) and at a point near k = (0.01, 0.39, 0) (2 valleys, 0.25 eV lower). Here k is in the reciprocal axes of the conventional cell. Valleys with a barrier of under 15 meV between them count as one. Where two bands cross, the interpolation can make the crossing look like a valley.", "The sums count the calculated bands' states within 1.2 eV of the band edges, with BoltzTraP2's limit on the Fermi function's argument (fd._FD_XMAX) set to 60. For the second set, our script finds the mean squared velocity at each energy in bins of 0.005 meV, on up to eight randomly shifted k-meshes.", "BoltzTraP2 interpolated the bands from 3,060 k-points that symmetry leaves distinct, and misses further points near the edges by about 1 meV. The crystal's lattice planes lie up to 10.3 Å apart, so each k-point near a band edge was put on a line of 12 across the zone, at right angles to those planes. As a check, the sums were repeated with lines of half as many, and with a Fourier series that is smoother from one line to the next, each time with other random shifts. That changes the given tables of Seebeck coefficients and conductivities by 5% or less, with a coefficient's size taken as at least 86 μV/K and at most 500. Any that it changes by over 5%, or doesn't give, is null, as is an axis's coefficient wherever its conductivity is. So is any mass or power factor that rests on one, or itself changes by over 10%, or whose best doping isn't settled.", "The undoped crystal's own electrons and holes change the coefficient by 10 μV/K or more up to 10¹⁹ per cm³ at 600 K and up to 10²⁰ at 900 K, and the second set's often at heavier doping and lower temperature too. Those values, of which some even have their sign reversed, hang on the gap, and on giving electrons and holes the same relaxation time.", "The highest power factor is sought among the dopings of 10¹⁷ to 10²¹ per cm³ that give the coefficient the carriers' own sign, and leave the Fermi level within 0.5 eV of the gap. At 900 K it is still rising at one of those limits. At 300 and 600 K its coefficient is under 100 μV/K in size, so the carriers' own conduction of heat would leave a poor thermoelectric.", "The remaining notes are on the crystal's structure and ground state.", "Another structure of this formula, one from Alexandria in space group Pnma, lies 6 meV per atom below the crystal."]}, "run_times": {"this_property": ["r²SCAN single point, 2 runs (10 atoms): 13 s (36 k-points) and 13 s (120 k-points) on 4 vCPUs.", "r²SCAN single point with band energies, 5 runs (10 atoms, 96 k-points): from 8 s (bands at 15 k-points) to 57 s (bands at 57 k-points) on 4 vCPUs, summing to 2.2 min.", "r²SCAN+SOC single point with band energies, 39 runs (10 atoms, 60 k-points): from 11 s (bands at 6 k-points) to 2.0 min (bands at 93 k-points) on 16 vCPUs, summing to 38 min.", "Gaussian-process model of a hybrid's correction to the bands, 3 runs: 3 s each on 4 vCPUs (Intel Xeon), summing to 9 s.", "HSE06+SOC single point with band energies, 3 runs (10 atoms, 15 k-points, light settings): from 55 s (bands at 9 k-points) to 63 s (bands at 12 k-points) on 32 vCPUs (AMD EPYC), summing to 2.9 min.", "BoltzTraP2, band interpolation and Boltzmann transport (10 atoms, 10 bands, 3,060 irreducible k-points): 3.1 min on 16 vCPUs (Intel Xeon).", "BoltzTraP2, band interpolation and Boltzmann transport, 2 runs (10 atoms, 10 bands): 85 s (3,060 irreducible k-points) and 1.8 min (2,299 irreducible k-points) on 4 vCPUs (AMD EPYC).", "BoltzTraP2, band interpolation and search for valleys (10 atoms, 10 bands, 724 irreducible k-points): 32 s on 4 vCPUs (AMD EPYC).", "Together these used 13 vCPU-hours."]}}